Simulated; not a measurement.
{"film": "amorphous In–Ga oxide (In:Ga = 1:1)", "defect": "one added H", "method": "Plane-wave PAW DFT in VASP 6.6.1, with the potentials In_d, Ga_d_GW, Zn, O and H, at 450 eV, in a periodic amorphous cell of about 72 metal atoms, made self-consistent at the one k-point (¼, ¼, ¼). Each run begins with a rough one in PBEsol, which in a charged cell gives a BRMIX warning, as it starts from neutral atoms. Every run is a single point at a structure that r²SCAN relaxed in our DFT code, in a cell that a learned potential had quenched. A defect's structure is a minimum from a search about one site. It needn't be the lowest there, nor its charge the stable one. The cell has one defect for about 100 O, and a uniform background cancels any charge. Its O are matched to the perfect film's by the least movement, which also names any vacant site, and a distance from the defect is from the nearest of that site and its H. r²SCAN and LAK are meta-GGAs, and HSE06 is a screened hybrid. A quadrupole coupling, as NMR sees it, is C_Q = eQV_zz/h, where V_zz is the largest principal value in size of the electric field gradient at the nucleus, with the atoms at rest and no spin. η is that tensor's asymmetry, from 0 to 1, and near 1 the sign of C_Q means little. Q is 2.85783 for ²H, −25.58 for ¹⁷O, 772 for ¹¹⁵In, 107 for ⁷¹Ga and 122 for ⁶⁷Zn, in mb (Pyykkö, Mol. Phys. 116, 1328, 2018), the last good to 8%. The cores are frozen, so their polarisation is left out. The atoms described are any H, any hydroxyl's O, the nearest metal to any H on metal and, where electrons are trapped, the nearby metal or pair of metals whose spheres gain most s electrons in r²SCAN. Beside an H, those must also match the metals that hold the electrons in our DFT code. If that leaves no O or no metal, the most changed one is added, which is that within 4 Å whose 1s level the defect moves most, up or down. In, Ga and Zn count as bonded to O within 2.65, 2.35 and 2.5 Å, and to H within 2.45, 2.2 and 2.25, and H to O within 1.3.", "film's_making": "The film is modelled by 8 cubic, periodic and stoichiometric cells of 180 atoms, with no surface and no hydrogen of their own. A learned potential cooled each from a melt, at 10 K/ps from 1,900 to 700 K, at no pressure. r²SCAN relaxed the cells to zero pressure, though a cube keeps a shear stress of about 1 GPa, and aged them: it put a vacancy (neutral, and +2) or a proton at each O, or a hydride beside each metal atom, relaxed, undid that and relaxed again, and kept any form that was over 0.04 eV lower with no O–O or metal–metal bond. A wider search can still find lower ones. A sputtered or ALD film isn't made so, and its structure may differ.", "known_errors": "Against PySCF's r²SCAN with all electrons in 11 small molecules, the gradients at In, Ga and Zn were on average 10 to 12% too small with the usual potentials, and 2 to 4% with semicore ones, which free the next s and p shells. With either they were about 4% too small at O, and 3% too large at H. In four cells of amorphous InGaZnO₄, semicore potentials raised In's by 10%, Ga's by 9% and Zn's by 4%. No value here is corrected for that. In five defects' cells with the usual potentials, a cutoff of 600 eV or four k-points moved an element's in r²SCAN by under 1% on average. No larger cell was tried, and no second code has repeated a film.", "lab_check": "Against seven measured couplings of Zn, Ga and O in crystalline oxides and hydroxides, r²SCAN's median miss was 20%, which misses our bar of 15%, LAK's 20% and HSE06's 18%. r²SCAN's were 20 to 26% too small at three Ga, 43% at the one Zn, and up to 17% too large at three O. With semicore potentials, which we tried afterwards, its median miss was 18%. We found none at In or H, or in a film.", "series": "Quadrupole couplings: added H atoms in amorphous In–Ga oxide (In:Ga = 1:1)", "cell": {"name": "cell 8, site 169", "atoms_with_no_defect": "In36 Ga36 O108", "side_Å": 13.16, "film's_density_g/cm³": 6.02}, "charge": "−1", "hydrogen_is": "a hydroxyl", "atoms_within_4_Å_of_the_defect_or_described_below,_by_their_numbers_in_this_cell,_xyz_in_Å": "H 180: 0.00 0.00 0.00; O 150: -0.35 0.93 -0.17; O 78: 0.09 -1.63 0.01; Ga 37: -1.88 0.81 1.00; Ga 54: -1.69 -1.81 -0.67; In 6: -0.39 0.85 -2.45; Ga 66: 1.00 -1.75 -1.71; In 19: 1.49 2.04 0.91; O 169: -0.97 -1.25 -2.24; O 149: -2.73 -0.48 -0.01; O 127: -0.99 0.85 2.60; O 166: 2.76 -1.03 -1.49; In 7: 0.66 -2.84 1.65; O 111: 1.02 -0.52 -3.29; In 34: 3.21 1.08 -0.88; O 74: 0.86 2.56 -2.40; O 108: 0.63 -1.45 3.34; O 157: 2.12 1.40 2.77; O 124: 0.08 3.34 1.76; O 168: -2.93 2.28 1.07; O 87: -1.94 2.37 -2.40", "about_this_form": ["A wider search in r²SCAN has since found a lower form at this site and charge.", "Its H is bonded as at charge +1, and metals nearby trap the two further electrons. Except in Ga-rich films with no In, such forms nearly always lie over their site's form at +1 in HSE06, even with the Fermi level at the conduction edge.", "The film doesn't go back once this defect is undone, so its changes include a lasting rearrangement."], "nuclei": [{"nucleus": "²H of atom 180", "is": "a hydroxyl's H", "neighbours_(and_how_many_O_each_metal_has)": "nearest O at 1.004 and 1.64 Å; its O has Ga at 1.94 Å (4 O), In at 2.28 Å (6 O), In at 2.40 Å (4 O)", "C_Q_MHz": {"r²SCAN": 0.18, "LAK": 0.177, "HSE06": 0.181}, "η": {"r²SCAN": 0.07, "LAK": 0.07, "HSE06": 0.07}}, {"nucleus": "¹⁷O of atom 150", "is": "a hydroxyl's O", "neighbours_(and_how_many_O_each_metal_has)": "Ga at 1.94 Å (4 O), In at 2.28 Å (6 O), In at 2.40 Å (4 O); H at 1.004 Å", "from_the_defect_Å": 1.0, "in_the_perfect_film": "Ga at 1.90 Å (5 O), In at 2.17 Å (6 O), In at 2.25 Å (7 O), In at 2.29 Å (6 O)", "moved_from_there_Å": 0.89, "in_the_perfect_film_in_r²SCAN": {"C_Q_MHz": 2.32, "η": 0.27}, "C_Q_MHz": {"r²SCAN": -3.96, "LAK": -4.35, "HSE06": -3.94}, "η": {"r²SCAN": 0.89, "LAK": 0.81, "HSE06": 0.94}}, {"nucleus": "¹¹⁵In of atom 34", "is": "a metal with a share of the trapped electrons", "neighbours": "O at 2.11, 2.20, 2.24 and 2.33 Å; nearest metal In at 2.66 Å", "from_the_defect_Å": 3.5, "in_the_perfect_film": "O at 2.09, 2.09, 2.13, 2.16 and 2.16 Å; nearest metal In at 3.13 Å", "moved_from_there_Å": 0.39, "s_electrons_gained_in_r²SCAN": 0.15, "in_the_perfect_film_in_r²SCAN": {"C_Q_MHz": 149, "η": 0.39}, "C_Q_MHz": {"r²SCAN": -270, "LAK": -285, "HSE06": -292}, "η": {"r²SCAN": 0.65, "LAK": 0.61, "HSE06": 0.63}}, {"nucleus": "¹¹⁵In of atom 19", "is": "a metal with a share of the trapped electrons", "neighbours": "O at 2.07, 2.09, 2.18 and 2.40 Å; nearest metal In at 2.66 Å", "from_the_defect_Å": 2.68, "in_the_perfect_film": "O at 2.09, 2.12, 2.14, 2.17, 2.24 and 2.47 Å; nearest metal Ga at 3.08 Å", "moved_from_there_Å": 0.76, "s_electrons_gained_in_r²SCAN": 0.14, "in_the_perfect_film_in_r²SCAN": {"C_Q_MHz": 306, "η": 0.23}, "C_Q_MHz": {"r²SCAN": -321, "LAK": -331, "HSE06": -344}, "η": {"r²SCAN": 0.61, "LAK": 0.58, "HSE06": 0.59}}], "other_atoms_within_4_Å": {"columns": "the atom (and its neighbours), its distance from the defect in Å, C_Q in MHz in the perfect film in r²SCAN, the same here in r²SCAN, LAK and HSE06, and η here in r²SCAN", "rows": ["O 78 (InGa2) 1.63 4.20 3.08 2.94 3.24 0.65", "Ga 37 (4 O, was 5 O) 2.28 -15.0 26.9 27.1 27.8 0.41", "Ga 54 (4 O) 2.56 16.4 19.9 19.9 20.5 0.38", "In 6 (6 O, was 7 O) 2.62 -158 -181 -180 -191 0.39", "Ga 66 (5 O) 2.65 15.5 12.6 12.5 12.9 0.45", "O 169 (In2Ga2) 2.74 -2.11 -1.88 -1.73 -2.02 0.07", "O 149 (InGa2) 2.78 5.95 6.09 5.81 6.23 0.36", "O 127 (InGa2, was In2Ga2) 2.91 -3.43 5.25 4.93 5.44 0.49", "O 166 (In3Ga) 3.30 -3.90 1.76 1.68 1.81 0.29", "In 7 (6 O) 3.35 -228 -126 -123 -131 0.78", "O 111 (In3Ga) 3.49 -2.75 1.90 1.86 1.92 0.58", "O 74 (InGa2) 3.61 4.63 4.25 4.02 4.44 0.41", "O 108 (In3Ga) 3.69 1.78 2.08 1.92 2.22 0.52", "O 157 (In3) 3.76 5.27 4.89 4.49 5.19 0.10", "O 124 (In2Ga) 3.78 3.62 5.10 4.74 5.33 0.34", "O 168 (In2Ga) 3.86 4.54 5.27 4.94 5.48 0.34", "O 87 (In2Ga2) 3.89 -2.44 -2.08 -1.95 -2.14 0.50"]}, "run_times": ["r²SCAN ground state, with core levels and field gradients, in VASP, 2 runs (180 to 181 atoms): 702 to 703 s each on 16 vCPUs (AMD EPYC, Intel Xeon).", "LAK ground state, with core levels and field gradients, in VASP (181 atoms): 683 s on 16 vCPUs (Intel Xeon).", "HSE06 ground state, with core levels and field gradients, in VASP (181 atoms): 4,105 s on 16 vCPUs (AMD EPYC)."]}